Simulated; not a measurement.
{"series": "A free film of a compound in the phase wurtzite (P6₃mc) with (11-20) faces, 7 layers of cations thick, at its crystal's own lattice, bare", "what_changes": "the compound", "about": "These values are gathered from the members' own records, and the series may have further members that aren't given here. A pair of members is compared in the methods that have both. The methods disagree on it if two put it in opposite orders, each by more than any stated margin, and it's otherwise too close to tell if one is within that margin. Signs are counted likewise. A percentage is null where the mean size is within the margin. Agreement between methods doesn't show that they're right.", "quantities": [{"quantity": "the mean surface energy of its two faces, in J/m²", "methods_and_checks": ["Single points, in VASP unless another code is named, on r²SCAN+rVV10 structures that the learned potential PET-MAD searched, at 0 K with static nuclei. One-shot HSE06 is HSE06's energy and levels on r²SCAN+rVV10's orbitals, without self-consistency. r²SCAN+rVV10's bare surface energies, as means over Wulff shapes, against 17 measured on oxides, nearly all by calorimetry on powders: 28% off on average (our mark is 25%), and 7 are too large in size; the changes between them are 79% off (mark 50%), and 37 of 49 go the right way. This missed our marks. The measurements disagree too: monoclinic ZrO2 has 3.45 J/m² by its heat of solution (Radha et al., 2009), and 1.93 by that of adsorbing water (Drazin and Castro, 2015). r²SCAN+rVV10's shifts of the outer atoms, against 18 from diffraction on TiO2, Al2O3, MgO and ZnO: 64% off on average (our mark is 40%), and 12 are too large in size; 16 of 18 have the right sign. This missed our marks. A search with twice the effort, from another seed, found a lower form, by over 0.02 J/m², in 0 of 40 bare films that keep their phase. The largest gain was 0.00 J/m², or 0% of their mean surface energy. The records give the forms so found, but a film with no such start may have missed as much."], "members": [{"member": "AlN", "r²SCAN+rVV10": 2.742, "r²SCAN": 2.544, "PBEsol": 2.445, "LDA": 2.582, "one-shot HSE06": 2.454, "PBEsol in Quantum ESPRESSO": 2.485}, {"member": "GaN", "r²SCAN+rVV10": 2.191, "r²SCAN": 1.965, "PBEsol": 1.865, "LDA": 2.042, "one-shot HSE06": 1.875}], "agreement": {"margin": 0.02, "all methods": {"on_each_member's_sign": {"agree": 2, "disagree": 0}, "on_each_pair's_order": {"agree": 1, "disagree": 0}}, "r²SCAN against r²SCAN+rVV10": {"on_each_member's_sign": {"agree": 2, "disagree": 0}, "on_each_pair's_order": {"agree": 1, "disagree": 0}, "mean_difference": -0.212, "mean_absolute_difference_as_percent_of_the_mean_size": 8.6, "mean_absolute_difference_in_changes_between_members_as_percent_of_their_mean_size": 5.1}, "PBEsol against r²SCAN+rVV10": {"on_each_member's_sign": {"agree": 2, "disagree": 0}, "on_each_pair's_order": {"agree": 1, "disagree": 0}, "mean_difference": -0.311, "mean_absolute_difference_as_percent_of_the_mean_size": 12.6, "mean_absolute_difference_in_changes_between_members_as_percent_of_their_mean_size": 5.3}, "LDA against r²SCAN+rVV10": {"on_each_member's_sign": {"agree": 2, "disagree": 0}, "on_each_pair's_order": {"agree": 1, "disagree": 0}, "mean_difference": -0.155, "mean_absolute_difference_as_percent_of_the_mean_size": 6.3, "mean_absolute_difference_in_changes_between_members_as_percent_of_their_mean_size": 2.0}, "one-shot HSE06 against r²SCAN+rVV10": {"on_each_member's_sign": {"agree": 2, "disagree": 0}, "on_each_pair's_order": {"agree": 1, "disagree": 0}, "mean_difference": -0.302, "mean_absolute_difference_as_percent_of_the_mean_size": 12.2, "mean_absolute_difference_in_changes_between_members_as_percent_of_their_mean_size": 5.1}}}, {"quantity": "the film's energy over the compound's usual crystal, in meV per cation", "methods_and_checks": ["Single points, in VASP unless another code is named, on r²SCAN+rVV10 structures that the learned potential PET-MAD searched, at 0 K with static nuclei. One-shot HSE06 is HSE06's energy and levels on r²SCAN+rVV10's orbitals, without self-consistency. r²SCAN+rVV10's bare surface energies, as means over Wulff shapes, against 17 measured on oxides, nearly all by calorimetry on powders: 28% off on average (our mark is 25%), and 7 are too large in size; the changes between them are 79% off (mark 50%), and 37 of 49 go the right way. This missed our marks. The measurements disagree too: monoclinic ZrO2 has 3.45 J/m² by its heat of solution (Radha et al., 2009), and 1.93 by that of adsorbing water (Drazin and Castro, 2015). r²SCAN+rVV10's shifts of the outer atoms, against 18 from diffraction on TiO2, Al2O3, MgO and ZnO: 64% off on average (our mark is 40%), and 12 are too large in size; 16 of 18 have the right sign. This missed our marks. A search with twice the effort, from another seed, found a lower form, by over 0.02 J/m², in 0 of 40 bare films that keep their phase. The largest gain was 0.00 J/m², or 0% of their mean surface energy. The records give the forms so found, but a film with no such start may have missed as much."], "members": [{"member": "AlN", "r²SCAN+rVV10": 652.7, "r²SCAN": 605.5, "PBEsol": 582.1, "LDA": 614.6, "one-shot HSE06": 584.1}, {"member": "GaN", "r²SCAN+rVV10": 559.1, "r²SCAN": 501.3, "PBEsol": 475.9, "LDA": 521.1, "one-shot HSE06": 478.5}], "agreement": {"margin": 3.0, "all methods": {"on_each_member's_sign": {"agree": 2, "disagree": 0}, "on_each_pair's_order": {"agree": 1, "disagree": 0}}, "r²SCAN against r²SCAN+rVV10": {"on_each_member's_sign": {"agree": 2, "disagree": 0}, "on_each_pair's_order": {"agree": 1, "disagree": 0}, "mean_difference": -52.5, "mean_absolute_difference_as_percent_of_the_mean_size": 8.7, "mean_absolute_difference_in_changes_between_members_as_percent_of_their_mean_size": 11.3}, "PBEsol against r²SCAN+rVV10": {"on_each_member's_sign": {"agree": 2, "disagree": 0}, "on_each_pair's_order": {"agree": 1, "disagree": 0}, "mean_difference": -76.9, "mean_absolute_difference_as_percent_of_the_mean_size": 12.7, "mean_absolute_difference_in_changes_between_members_as_percent_of_their_mean_size": 13.5}, "LDA against r²SCAN+rVV10": {"on_each_member's_sign": {"agree": 2, "disagree": 0}, "on_each_pair's_order": {"agree": 1, "disagree": 0}, "mean_difference": -38.1, "mean_absolute_difference_as_percent_of_the_mean_size": 6.3, "mean_absolute_difference_in_changes_between_members_as_percent_of_their_mean_size": 0.1}, "one-shot HSE06 against r²SCAN+rVV10": {"on_each_member's_sign": {"agree": 2, "disagree": 0}, "on_each_pair's_order": {"agree": 1, "disagree": 0}, "mean_difference": -74.6, "mean_absolute_difference_as_percent_of_the_mean_size": 12.3, "mean_absolute_difference_in_changes_between_members_as_percent_of_their_mean_size": 12.8}}}, {"quantity": "the film's gap, in eV", "methods_and_checks": ["Single points, in VASP unless another code is named, on r²SCAN+rVV10 structures that the learned potential PET-MAD searched, at 0 K with static nuclei. One-shot HSE06 is HSE06's energy and levels on r²SCAN+rVV10's orbitals, without self-consistency. The crystals' ionisation energies in HSE06, one-shot or self-consistent, against 9 from photoemission on oxides and GaN: 7% off on average (our mark is 10%), and 3 are too large in size; the changes between them are 71% off (mark 50%), and 24 of 27 go the right way. This missed our marks. A search with twice the effort, from another seed, found a lower form, by over 0.02 J/m², in 0 of 40 bare films that keep their phase. The largest gain was 0.00 J/m², or 0% of their mean surface energy. The records give the forms so found, but a film with no such start may have missed as much. One-shot gaps are wider than self-consistent ones by 10% in TiO2, 32% in CeO2, and within 5% of them in our other compounds that had both."], "members": [{"member": "AlN", "r²SCAN+rVV10": 3.54, "one-shot HSE06": 4.26}, {"member": "GaN", "r²SCAN+rVV10": 2.14, "one-shot HSE06": 3.01}], "agreement": {"margin": 0.05, "one-shot HSE06 against r²SCAN+rVV10": {"on_each_member's_sign": {"agree": 2, "disagree": 0}, "on_each_pair's_order": {"agree": 1, "disagree": 0}, "mean_difference": 0.795, "mean_absolute_difference_as_percent_of_the_mean_size": 28.0, "mean_absolute_difference_in_changes_between_members_as_percent_of_their_mean_size": 10.7}}}, {"quantity": "the crystal's ionisation energy through the film's faces, as their mean, in eV", "methods_and_checks": ["Single points, in VASP unless another code is named, on r²SCAN+rVV10 structures that the learned potential PET-MAD searched, at 0 K with static nuclei. One-shot HSE06 is HSE06's energy and levels on r²SCAN+rVV10's orbitals, without self-consistency. The crystals' ionisation energies in HSE06, one-shot or self-consistent, against 9 from photoemission on oxides and GaN: 7% off on average (our mark is 10%), and 3 are too large in size; the changes between them are 71% off (mark 50%), and 24 of 27 go the right way. This missed our marks. A search with twice the effort, from another seed, found a lower form, by over 0.02 J/m², in 0 of 40 bare films that keep their phase. The largest gain was 0.00 J/m², or 0% of their mean surface energy. The records give the forms so found, but a film with no such start may have missed as much. One-shot gaps are wider than self-consistent ones by 10% in TiO2, 32% in CeO2, and within 5% of them in our other compounds that had both."], "members": [{"member": "AlN", "r²SCAN+rVV10": 6.26, "one-shot HSE06": 6.83}, {"member": "GaN", "r²SCAN+rVV10": 6.12, "one-shot HSE06": 6.66}], "agreement": {"margin": 0.05, "one-shot HSE06 against r²SCAN+rVV10": {"on_each_member's_sign": {"agree": 2, "disagree": 0}, "on_each_pair's_order": {"agree": 1, "disagree": 0}, "mean_difference": 0.555, "mean_absolute_difference_as_percent_of_the_mean_size": 9.0, "mean_absolute_difference_in_changes_between_members_as_percent_of_their_mean_size": 21.4}}}, {"quantity": "the mean surface stress, in N/m", "methods_and_checks": ["Single points, in VASP unless another code is named, on r²SCAN+rVV10 structures that the learned potential PET-MAD searched, at 0 K with static nuclei. One-shot HSE06 is HSE06's energy and levels on r²SCAN+rVV10's orbitals, without self-consistency. It hasn't been checked against measurements. A search with twice the effort, from another seed, found a lower form, by over 0.02 J/m², in 0 of 40 bare films that keep their phase. The largest gain was 0.00 J/m², or 0% of their mean surface energy. The records give the forms so found, but a film with no such start may have missed as much."], "members": [{"member": "AlN", "r²SCAN+rVV10": -0.79}, {"member": "GaN", "r²SCAN+rVV10": -0.76}]}, {"quantity": "the polar shift in the film's middle, as a percentage of the crystal's", "methods_and_checks": ["Single points, in VASP unless another code is named, on r²SCAN+rVV10 structures that the learned potential PET-MAD searched, at 0 K with static nuclei. One-shot HSE06 is HSE06's energy and levels on r²SCAN+rVV10's orbitals, without self-consistency. It hasn't been checked against measurements. A search with twice the effort, from another seed, found a lower form, by over 0.02 J/m², in 0 of 40 bare films that keep their phase. The largest gain was 0.00 J/m², or 0% of their mean surface energy. The records give the forms so found, but a film with no such start may have missed as much."], "members": [{"member": "AlN", "r²SCAN+rVV10": 100.0}, {"member": "GaN", "r²SCAN+rVV10": 100.0}]}]}